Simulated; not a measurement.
{"material": "amorphous SiO₂/largely crystalline HfO₂ with an oxide layer of 75% Be and 25% Tb", "family": "dipole layers between amorphous silica and largely crystalline hafnia", "design": {"dopant": "Be", "codopant": "Tb", "share": 25}, "added_cations_1e14_per_cm2": {"Be": 5.44, "Tb": 1.81}, "method": "Learned potentials made this structure. NEP89 quenched the two films, and PET-MAD relaxed them, and then, with every mass set to 25 u, melted the middle of the stack at 5000 K, held it at 3200 K for 4.5 ps, cooled it to 1400 K in 9 ps and then to 100 K, and relaxed it. r²SCAN in our DFT code at 500 eV (PAW, Γ point, dipole correction) then relaxed it for up to 12 steps, towards 0.12 eV/Å. Atoms tagged 0 stayed where the potentials put them, and those tagged 2 moved as one body. The undoped stacks' and crystalline oxides' values were calculated beforehand in our DFT code, with the same PAW files. A threshold shift is the vacuum step of a blank, which is the same stack with a layer of HfO₂, less this stack's. The learned potential is poor for open 4f shells, so it melted Y in place of Tb, and only the DFT relaxation tells the two apart. There Tb is trivalent, with its 4f electrons held in the core, so their levels are left out of the gap.", "check_against_measurements": "This method missed its check: for six elements, differences between mean shifts were 0.32 V off, where 0.25 was allowed and predicting no change gives 0.44. That supports a large change's direction, and not its size. The other quantities are unchecked. No measured shift was compared for Be. No measured shift was compared for Tb.", "limits": "There is no silicon channel, gate metal or fixed charge, and the layer was put at the interface by hand. The potentials have no explicit long-range electrostatics. PET-MAD's energies favour large dipoles more than r²SCAN's do, so it probably exaggerates differences between layers. The slab's free faces can set its gap. The melt's height is fixed by an assumed volume for each oxide, which the added thickness mostly repeats.", "note": "This is one small glass. Its step scatters from glass to glass by 0.6 to 1.2 V, depending on the layer, so only the mean of many is a prediction. A state's shares are as our DFT code divides it among the atoms, and another division would give other shares.", "caution": "Some of these results are doubtful; see the notes after them.", "zero_of_the_shifts": "The blank only adds HfO₂ to HfO₂, which should shift nothing, yet its vacuum step lies 0.26 ± 0.05 V from that of the stack with no layer, for an unknown cause. So the zero of these shifts is unsure by about that much, and those from the blank were mostly more negative than the measured ones. This layer's mean shift is negative from the blank and positive from the stack with no layer, so the calculation doesn't show which way it moves a threshold.", "threshold_shift_of_all_cells_V": {"mean": -0.131, "standard_error": 0.073, "cells": 128, "mean_from_the_stack_with_no_layer": 0.133}, "r2SCAN": {"vacuum_step_hafnia_less_silica_eV": -0.88, "slab_gap_eV": 4.522, "highest_filled_state_shares": {"Si": 0.02, "O": 0.95, "Hf": 0.02, "Be": 0.0, "Tb": 0.0}, "lowest_empty_state_shares": {"Si": 0.0, "O": 0.4, "Hf": 0.6, "Be": 0.0, "Tb": 0.0}, "threshold_shift_V": -0.664, "largest_force_left_eV_per_angstrom": 0.082, "dopants": {"Be": {"effective_coordination_number": 3.28, "oxygen_bond_angstrom": 1.589, "share_of_its_oxygens_on_Si": 0.4, "share_of_its_oxygens_on_Hf": 0.65}, "Tb": {"effective_coordination_number": 4.42, "oxygen_bond_angstrom": 2.225, "share_of_its_oxygens_on_Si": 0.33, "share_of_its_oxygens_on_Hf": 0.56}}, "Si_O_Si_bridges": 43, "oxygens_on_one_Si": 10, "O_O_bonds": 0}, "structure_from_the_learned_potentials": {"cell_angstrom": [10.5, 10.5, 28.0], "elements": "Si O Si Si Si O O O O Si O O Si O O O O O Si O O Si O O Si Si O Si O Si O O O O Si O O Si O Si O O O Si Si O Si Si Si O Si O O O Si O O O O O O O O Si O O O O O Si O O Hf O Hf O O O O O O Hf O O O Hf Hf O Hf O O Hf Hf Hf O O Hf O Hf O O Hf Hf Hf O Hf O O O Hf O O Hf Hf Hf O O O O O O Hf O O Hf O O O O O O O O O O Hf O O Hf Hf O O O O O Be O O O O O Be Tb Be O O Be Tb Be O Be", "tags": "00001001110001000001110011011001110110111000011011000011100110111100100022121212221221212222211121112112212222112212212112211122222111111211111111111111111111111", "positions_angstrom": [[8.664, 9.329, 6.369], [10.185, 8.838, 6.308], [7.684, 6.596, 6.222], [7.259, 2.282, 8.648], [8.897, 8.355, 11.31], [2.057, 10.131, 6.29], [5.978, 1.662, 7.854], [0.491, 3.846, 12.852], [3.883, 9.504, 12.535], [2.796, 2.376, 9.258], [9.453, 3.037, 5.375], [3.985, 9.291, 7.765], [4.941, 5.082, 6.395], [10.352, 8.224, 10.62], [10.035, 4.465, 7.624], [1.264, 8.725, 8.354], [8.048, 9.364, 7.889], [1.68, 3.224, 8.421], [7.469, 8.053, 8.688], [6.323, 10.279, 12.537], [3.753, 7.446, 10.043], [2.739, 9.681, 13.688], [6.226, 5.941, 5.879], [8.746, 0.332, 5.759], [5.251, 4.394, 9.341], [4.518, 6.656, 11.31], [8.416, 2.32, 7.533], [9.271, 0.737, 10.391], [4.133, 3.242, 9.473], [5.539, 1.998, 6.308], [4.389, 0.881, 6.038], [0.595, 6.423, 12.466], [1.722, 10.016, 10.582], [7.967, 1.545, 9.929], [3.386, 0.126, 7.079], [2.388, 1.966, 10.791], [0.581, 4.876, 10.152], [2.026, 5.938, 6.243], [8.665, 10.041, 11.388], [5.247, 9.383, 11.714], [6.721, 3.697, 9.231], [6.88, 1.986, 5.386], [7.811, 8.13, 5.621], [4.512, 8.522, 9.066], [0.859, 4.606, 8.538], [1.679, 0.283, 13.01], [1.455, 0.845, 11.491], [1.22, 8.806, 6.732], [0.137, 5.017, 11.764], [5.216, 5.362, 10.632], [9.922, 4.499, 5.995], [8.8, 5.603, 5.6], [1.813, 5.718, 7.844], [5.887, 7.891, 8.548], [8.286, 4.985, 13.23], [10.413, 1.408, 11.312], [6.868, 5.765, 13.303], [4.932, 5.23, 7.999], [3.539, 5.602, 5.777], [10.046, 10.453, 9.217], [1.252, 5.367, 15.018], [0.9, 5.006, 5.479], [5.0, 9.708, 10.152], [0.621, 9.297, 9.673], [7.848, 7.902, 10.202], [8.4, 7.87, 12.724], [4.967, 3.49, 6.084], [1.839, 7.519, 5.99], [9.248, 5.62, 14.428], [8.409, 1.913, 5.962], [7.998, 6.759, 7.836], [3.024, 1.074, 8.323], [6.178, 5.325, 21.099], [7.29, 3.575, 20.808], [4.698, 0.192, 18.485], [10.011, 0.072, 20.611], [0.782, 1.84, 15.193], [7.62, 1.826, 22.622], [9.103, 3.202, 16.419], [4.811, 1.822, 22.574], [10.01, 3.568, 20.607], [3.514, 0.072, 22.198], [3.762, 6.344, 12.669], [2.042, 0.071, 20.806], [7.291, 0.077, 20.809], [0.211, 7.073, 14.327], [0.926, 1.822, 21.088], [0.335, 7.046, 16.681], [0.928, 8.822, 21.09], [2.369, 8.823, 22.62], [2.369, 1.825, 22.614], [8.766, 3.572, 22.196], [0.928, 5.321, 21.089], [9.931, 3.629, 18.28], [5.98, 5.327, 19.109], [0.774, 1.851, 18.821], [6.179, 8.826, 21.097], [6.381, 3.848, 17.166], [9.826, 7.082, 18.446], [6.232, 6.605, 17.116], [4.762, 0.075, 20.615], [4.77, 6.992, 18.471], [2.0, 5.791, 16.909], [8.765, 0.074, 22.198], [7.622, 5.323, 22.625], [1.804, 1.551, 17.127], [10.063, 1.823, 22.567], [4.812, 5.324, 22.573], [2.04, 7.072, 20.807], [6.175, 1.825, 21.098], [8.53, 0.81, 13.705], [3.651, 5.13, 17.98], [3.514, 7.071, 22.199], [3.512, 3.572, 22.198], [9.65, 10.465, 18.428], [10.009, 7.071, 20.607], [4.812, 8.822, 22.57], [5.455, 8.839, 18.936], [2.369, 5.322, 22.619], [8.719, 8.731, 18.476], [5.96, 1.846, 18.966], [8.768, 7.072, 22.198], [7.622, 8.828, 22.624], [1.12, 3.713, 16.934], [4.842, 3.609, 18.488], [2.836, 10.263, 17.933], [4.761, 7.072, 20.614], [10.064, 5.32, 22.564], [4.761, 3.572, 20.615], [2.041, 3.574, 20.802], [10.064, 8.817, 22.566], [8.328, 3.446, 13.724], [0.775, 8.791, 18.972], [5.912, 0.265, 16.964], [2.911, 7.569, 17.839], [9.944, 0.244, 15.151], [8.618, 5.368, 18.208], [7.29, 7.076, 20.814], [7.283, 1.925, 17.039], [0.015, 3.753, 14.883], [0.514, 10.45, 16.918], [8.701, 1.877, 18.598], [6.608, 1.809, 15.062], [6.162, 8.067, 14.388], [2.166, 8.158, 13.986], [7.836, 10.481, 12.657], [8.549, 0.319, 16.555], [3.657, 2.157, 17.728], [5.714, 7.774, 11.78], [0.704, 5.407, 18.866], [3.53, 6.312, 15.388], [7.03, 5.322, 17.847], [5.638, 6.111, 15.152], [2.106, 8.885, 18.137], [8.974, 5.103, 11.758], [10.146, 8.951, 14.527], [7.729, 2.118, 14.114], [5.672, 10.213, 14.898], [6.896, 7.428, 13.123], [3.484, 10.337, 14.948], [3.093, 6.836, 13.969]]}, "structure_after_r2SCAN": {"cell_angstrom": [10.5, 10.5, 28.0], "elements": "Si O Si Si Si O O O O Si O O Si O O O O O Si O O Si O O Si Si O Si O Si O O O O Si O O Si O Si O O O Si Si O Si Si Si O Si O O O Si O O O O O O O O Si O O O O O Si O O Hf O Hf O O O O O O Hf O O O Hf Hf O Hf O O Hf Hf Hf O O Hf O Hf O O Hf Hf Hf O Hf O O O Hf O O Hf Hf Hf O O O O O O Hf O O Hf O O O O O O O O O O Hf O O Hf Hf O O O O O Be O O O O O Be Tb Be O O Be Tb Be O Be", "tags": "00001001110001000001110011011001110110111000011011000011100110111100100022121212221221212222211121112112212222112212212112211122222111111211111111111111111111111", "positions_angstrom": [[8.664, 9.329, 6.369], [10.185, 8.838, 6.308], [7.684, 6.596, 6.222], [7.259, 2.282, 8.648], [8.885, 8.419, 11.243], [2.057, 10.131, 6.29], [5.978, 1.662, 7.854], [0.447, 4.115, 12.705], [3.758, 9.499, 12.386], [2.808, 2.385, 9.242], [9.453, 3.037, 5.375], [3.985, 9.291, 7.765], [4.941, 5.082, 6.395], [10.274, 8.303, 10.458], [10.035, 4.465, 7.624], [1.264, 8.725, 8.354], [8.048, 9.364, 7.889], [1.68, 3.224, 8.421], [7.469, 8.053, 8.688], [6.22, 10.372, 12.386], [3.719, 7.459, 10.026], [2.732, 9.725, 13.63], [6.226, 5.941, 5.879], [8.746, 0.332, 5.759], [5.244, 4.407, 9.349], [4.449, 6.677, 11.322], [8.416, 2.32, 7.533], [9.307, 0.806, 10.358], [4.151, 3.231, 9.45], [5.539, 1.998, 6.308], [4.389, 0.881, 6.038], [0.482, 6.699, 12.261], [1.683, 10.055, 10.604], [7.978, 1.594, 9.938], [3.386, 0.126, 7.079], [2.4, 2.005, 10.775], [0.58, 4.981, 10.086], [2.026, 5.938, 6.243], [8.643, 10.094, 11.298], [5.153, 9.421, 11.642], [6.714, 3.703, 9.228], [6.88, 1.986, 5.386], [7.811, 8.13, 5.621], [4.512, 8.522, 9.066], [0.859, 4.606, 8.538], [1.725, 0.426, 13.021], [1.469, 0.906, 11.493], [1.22, 8.806, 6.732], [0.072, 5.262, 11.626], [5.145, 5.368, 10.646], [9.922, 4.499, 5.995], [8.8, 5.603, 5.6], [1.813, 5.718, 7.844], [5.887, 7.891, 8.548], [8.187, 5.187, 12.992], [10.42, 1.459, 11.322], [6.762, 5.921, 13.085], [4.932, 5.23, 7.999], [3.539, 5.602, 5.777], [10.096, 10.586, 9.154], [1.212, 5.865, 14.675], [0.9, 5.006, 5.479], [4.965, 9.754, 10.081], [0.62, 9.384, 9.625], [7.787, 7.914, 10.216], [8.453, 7.945, 12.693], [4.967, 3.49, 6.084], [1.839, 7.519, 5.99], [9.133, 5.838, 14.2], [8.409, 1.913, 5.962], [7.998, 6.759, 7.836], [3.024, 1.074, 8.323], [5.843, 5.832, 20.756], [6.954, 4.082, 20.466], [4.42, 0.702, 18.16], [9.676, 0.58, 20.268], [0.639, 2.248, 14.94], [7.285, 2.333, 22.28], [8.882, 3.641, 16.13], [4.476, 2.33, 22.232], [9.675, 4.075, 20.264], [3.178, 0.58, 21.855], [3.67, 6.392, 12.686], [1.706, 0.579, 20.463], [6.956, 0.584, 20.466], [-0.05, 7.48, 14.059], [0.591, 2.329, 20.745], [-0.007, 7.429, 16.327], [0.593, 9.33, 20.748], [2.034, 9.331, 22.277], [2.034, 2.332, 22.271], [8.431, 4.08, 21.853], [0.593, 5.828, 20.746], [9.632, 4.111, 17.983], [5.687, 5.804, 18.767], [0.468, 2.37, 18.517], [5.844, 9.334, 20.754], [6.051, 4.39, 16.739], [9.494, 7.555, 18.11], [5.956, 7.114, 16.834], [4.427, 0.582, 20.272], [4.445, 7.491, 18.125], [1.742, 6.272, 16.691], [8.43, 0.582, 21.855], [7.287, 5.831, 22.282], [1.539, 2.022, 16.877], [9.728, 2.331, 22.224], [4.477, 5.831, 22.23], [1.705, 7.58, 20.464], [5.84, 2.333, 20.755], [8.304, 1.074, 13.426], [3.262, 5.633, 17.927], [3.179, 7.579, 21.856], [3.176, 4.08, 21.855], [9.327, 10.924, 18.101], [9.674, 7.579, 20.264], [4.477, 9.329, 22.227], [5.127, 9.336, 18.595], [2.034, 5.83, 22.276], [8.387, 9.201, 18.113], [5.641, 2.39, 18.639], [8.433, 7.58, 21.856], [7.287, 9.336, 22.281], [0.864, 4.223, 16.641], [4.541, 4.118, 18.151], [2.534, 10.782, 17.657], [4.426, 7.58, 20.271], [9.729, 5.828, 22.221], [4.426, 4.08, 20.272], [1.706, 4.082, 20.459], [9.729, 9.325, 22.224], [8.259, 3.648, 13.427], [0.442, 9.276, 18.624], [5.746, 0.749, 16.744], [2.577, 8.095, 17.495], [9.79, 0.674, 14.85], [8.302, 5.841, 17.893], [6.955, 7.583, 20.471], [7.022, 2.424, 16.688], [-0.074, 4.179, 14.681], [0.252, 10.9, 16.645], [8.387, 2.347, 18.276], [6.403, 2.189, 14.74], [6.19, 8.219, 14.245], [1.996, 8.286, 13.903], [7.699, 10.661, 12.423], [8.303, 0.77, 16.193], [3.4, 2.659, 17.334], [5.646, 7.826, 11.716], [0.373, 5.907, 18.553], [3.412, 6.513, 15.372], [6.732, 5.853, 17.554], [5.473, 6.231, 14.946], [1.774, 9.408, 17.786], [8.912, 5.338, 11.542], [10.054, 9.412, 14.202], [7.53, 2.39, 13.782], [5.784, 10.366, 14.782], [6.856, 7.553, 13.01], [3.604, 10.308, 14.833], [2.719, 6.764, 13.949]]}, "notes_on_the_results": {"known_limit": "Where our DFT code holds a lanthanide's 4f shell in the core, it uses pslibrary's PAW files with an added f projector. That projector was set by agreement with VASP, so a repeat in VASP isn't wholly independent. "}, "run_times": ["melt and quench of 2 cells with the learned potential PET-MAD, 64 runs (161 atoms): 2,638 to 6,477 s each on 4 vCPUs (AMD EPYC, Intel Xeon).", "r²SCAN relaxation in our DFT code, 128 runs (161 atoms): 132 to 972 s each on 16 vCPUs (AMD EPYC, Intel Xeon).", "HSE06 single point in our DFT code, 4 runs (161 atoms): 801 to 875 s each on 16 vCPUs (AMD EPYC, Intel Xeon)."]}